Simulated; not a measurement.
{"formula": "Ba3InSi", "space_group": "C2/m", "property": "electric field gradients and quadrupole couplings", "method": {"name": "r²SCAN", "program": "dft", "known_error": "These runs use the DFT code's usual PAW data, as the ground state did."}, "notes": ["The gradients are for atoms at rest. Vzz is the tensor's principal value of largest size. A coupling is the size of eQVzz/h, for the isotope's tabulated quadrupole moment Q (Stone, IAEA, INDC(NDS)-0833, 2021). A site's number counts its element's sites in the structure's order.", "Spin–orbit coupling is left out, which can move the gradients at and beside In. In our tests it moved some heavy elements' by next to nothing, and Bi's in Bi₂Se₃ by over half.", "The gradients are those of the magnetic state, whose order, uneven filling of the orbitals or slight distortion can give a site a gradient or an asymmetry that the structure's symmetry forbids. Where it makes a site's atoms differ, the largest is given. An NQR line leaves out the hyperfine field of that order, which would split it."], "caution": "Some of these results are doubtful; see the notes after them.", "structure": {"cell": {"a": 19.426, "b": 4.231, "c": 10.059, "beta": 95.29}, "sites": [["Ba", "4i", 0.0501, 0, 0.1822], ["Ba", "4i", 0.2448, 0, 0.802], ["Ba", "4i", 0.3931, 0, 0.4345], ["In", "4i", 0.3949, 0, 0.0778], ["Si", "4i", 0.2214, 0, 0.4519]], "relaxed_in": "r²SCAN", "starting_structure": "a calculated one from the Alexandria database"}, "values": {"sites": {"Ba1": {"Vzz_1e21_V_per_m2": -7.41, "asymmetry": 0.25, "isotope": "137Ba", "quadrupole_coupling_size_MHz": 42.3, "highest_NQR_line_MHz": 21.4}, "Ba2": {"Vzz_1e21_V_per_m2": -4.64, "asymmetry": 0.85, "isotope": "137Ba", "quadrupole_coupling_size_MHz": 26.5, "highest_NQR_line_MHz": 14.8}, "Ba3": {"Vzz_1e21_V_per_m2": -9.66, "asymmetry": 0.95, "isotope": "137Ba", "quadrupole_coupling_size_MHz": 55.1, "highest_NQR_line_MHz": 31.4}, "In": {"Vzz_1e21_V_per_m2": 12.4, "asymmetry": 0.61, "Vzz_axis": "along b", "isotope": "115In", "quadrupole_coupling_size_MHz": 231, "highest_NQR_line_MHz": 37.3}, "Si": {"Vzz_1e21_V_per_m2": -4.52, "asymmetry": 0.57}}}, "ground_state": {"method": "r²SCAN", "program": "dft", "energy_above_hull_meV_per_atom": 102, "magnetic_order": "ferromagnetic", "kind_of_order_is_decided_in_this_method": false}, "notes_on_the_results": {"notes": ["By Löwdin's projections in the DFT code, In's p orbital along the axis of Vzz holds 0.61 electrons, and the two across it 0.80 each on average. These counts move charge from anions to cations, so they compare only between sites with like neighbours, and to about 0.03 electron. In our tests an imbalance of under 0.2 electron followed the gradient poorly.", "At Ba1, Ba2, Ba3 and Si, a coarser mesh of k-points may change the gradient by up to a quarter, or by 0.04 × 10²¹ V/m² where it is small.", "Where the asymmetry is near 1, Vzz's sign and axis say little.", "The remaining notes are on the crystal's structure and ground state.", "DFT often gives a metal weak moments that the real one lacks, so this one's may not be real."]}, "run_times": {"this_property": ["r²SCAN single point with electric field gradients (10 atoms, 1,000 k-points, spin-polarised): 5.1 min on 16 vCPUs (Intel Xeon).", "r²SCAN single point with electric field gradients on a coarser k-mesh as a check (10 atoms, 540 k-points, spin-polarised): 3.2 min on 16 vCPUs (Intel Xeon).", "r²SCAN single point, 2 runs (10 atoms, 240 k-points, spin-polarised): 64 s to 3.0 min each on 16 vCPUs (AMD EPYC).", "Together these used 3.3 vCPU-hours."]}}